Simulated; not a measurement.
{"property": "hyperfine couplings of a paramagnetic defect, as ESR and ENDOR would see them", "host": "crystalline InGaZnO₄, with Ga and Zn ordered in rows", "formula": "InGaZnO4", "defect": "Ga on a site of Zn next to a vacancy of Zn", "symbol": "Ga_Zn–v_Zn", "charge": 0, "spin_S": "1/2", "method": "Every coupling is calculated by DFT, and not measured, in the plane-wave PAW program VASP 6.6.1 (a patched build), with the tensors as in Szász, Hornos, Marsman and Gali (Phys. Rev. B 88, 075202). Each is under its method's name: the screened hybrid HSE06; DD-PBE0, an unscreened hybrid with a share of 1/ε∞ = 0.247 of exact exchange (with ε∞ from r²SCAN in our DFT code); the meta-GGA r²SCAN; or the GGA PBEsol. With less exact exchange a trapped carrier tends to spread further. The cell has 168 sites, on r²SCAN's lattice from our DFT code, with the Γ point alone, a cutoff of 405 eV and the PAW files Ga_d_GW, In_d, O and Zn_GW. The starting structure and the spin came from an earlier search over sites, shapes and spins, in r²SCAN and HSE06 in our DFT code. HSE06 relaxed it at that spin, aiming at forces under 0.05 eV/Å. Each method was then made self-consistent at that one structure and spin, from HSE06's orbitals. The contact term includes VASP's perturbative term for the core's polarisation at O, which VASP finds with a GGA's potential in every method. It leaves out the frozen core's polarisation at Ga, In and Zn. The calculation is scalar-relativistic, with no spin–orbit coupling, and so has no g shift and no orbital term. It has no vibrations either. Nuclear spins, moments and abundances are from EasySpin's table, after Stone (IAEA INDC(NDS)-0658 and 0650). For Zn the quadrupole moment is from Stone's later table (INDC(NDS)-0833).", "lab_check": "For nuclei other than transition-metal guests' own, the method passed its check against 73 measured couplings of 45 centres: HSE06's median error in a coupling's size was 7%, with 65 within 30%. DD-PBE0's was 7%, r²SCAN's 10% and PBEsol's 19%. HSE06's median error in 16 measured quadrupole couplings' sizes was 8%, and 58 of 71 centres had the point group of their source's model. Signs weren't checked, and many of the measured values were read from abstracts or from others' tables. Another 8 measured centres have no finished calculation.", "known_error": "In tests in HSE06 on a few centres, the largest coupling of the atom with the most spin changed by up to 7% in a cell twice as large (5 centres, in SiC, AlN, Si₃N₄ and HfO₂), by up to 3% with a higher cutoff and finer grids (9 centres), and by under 1% when relaxed further (10). In the first two of those tests, weaker couplings changed by up to 11% and 6%. All of those were at the Γ point. For five more centres in smaller cells of InGaZnO₄, In₂O₃ and ZnO, three of them at a mean-value point, the higher cutoff and finer grids changed none by over 4%. In narrower gaps the spin reaches further, and the errors are larger: for Se⁺ in Si, in PBEsol, 512 sites on a mesh changed the nearest Si's coupling by about 20%, and a weaker one by over a factor of two. Each PAW file was tested on a few small radicals or free ions, against all-electron X2C in PySCF in the same functional, with the coupling's operator by our own code. Each isotope below has VASP's error in a for the worst test with s-like spin, and for the worst with pure p or d spin, whose a comes from polarisation alone, where there was such a test. Those errors are percentages of the all-electron HSE06 value, and a positive one lies on the side away from zero. With p or d spin, much of r²SCAN's and PBEsol's difference from HSE06 in a is this error in the core's treatment, so b and the atoms' spins compare the functionals more fairly. The field gradients weren't tested in that way. Quadrupole couplings of B, Zn, Ga, Ge and In may be somewhat off. Searching 61 defects again, with three times the random moves, found a lower state at 7 of their 183 stable charges (4%).", "definitions": "Couplings are for H = S·A·I, with the state's whole spin S, and include the sign of the isotope's magnetic moment. The isotropic part a is the contact term. The axial part b is half of the dipolar principal value of largest size, so an axial tensor has a + 2b along its axis and a − b across it. At g = 2, 28.0 MHz splits a line by 1 mT. Vzz is the electric field gradient's principal value of largest size, and η is |Vxx − Vyy|/|Vzz|. In the methods other than HSE06, b and Vzz are from the principal values whose axes lie nearest to HSE06's. An atom's spin is the net spin, in electrons, of all the space that is nearer to it than to any other atom, so a vacancy's is shared among its neighbours. The parts by angular momentum are those within its PAW sphere, which misses much of a diffuse orbital and can take in some of a neighbour's. Places are in Å from the defect's middle. They and the axes are in the Cartesian frame of the primitive cell below. A small v is a vacancy.", "notes": ["In the search this charge was never the lowest, at any Fermi level in the gap, so it would be seen only out of equilibrium, as after light or irradiation."], "structure_in_HSE06": {"in_words": "One Ga lies on a 5-fold site of Zn, with 5 O at 1.88 to 2.05 Å. A 5-fold site of Zn is empty, 3.12 Å from the Ga. A host's atom between the sites, with an empty site beside it, has sometimes just swung aside, with its bonds whole.", "atoms_as_element_x_y_z_spin": ["Ga 0.82 0.47 -1.24 0.00", "O -0.80 -0.47 -1.23 0.00", "O 2.47 -0.43 -1.13 0.00", "O 0.88 2.36 -1.14 0.00", "O 0.82 0.47 -3.23 0.00", "O -0.78 -0.45 3.25 0.85", "O 1.01 0.59 0.80 0.01", "O -2.59 0.48 0.78 0.01", "O -0.88 -2.49 0.79 0.01"]}, "spin_on_all_atoms_by_element": {"HSE06": {"Ga": 0.0, "In": -0.02, "O": 1.02, "Zn": 0.0}, "DD-PBE0": {"Ga": 0.0, "In": -0.02, "O": 1.02, "Zn": 0.0}, "r²SCAN": {"Ga": -0.01, "In": -0.02, "O": 1.01, "Zn": 0.01}, "PBEsol": {"Ga": -0.01, "In": -0.01, "O": 0.98, "Zn": 0.04}}, "isotopes": {"⁶⁹Ga": {"I": "3/2", "γ/2π_MHz/T": 10.248, "Q_barn": 0.171, "natural_abundance_percent": 60.108, "tests_on_radicals": {"with s-like spin": {"all_electron_a_in_HSE06_MHz": 1783, "VASP's_error_percent": {"HSE06": -1, "r²SCAN": -3, "PBEsol": 0}}, "with pure p spin": {"all_electron_a_in_HSE06_MHz": -310, "VASP's_error_percent": {"HSE06": 22, "r²SCAN": 31, "PBEsol": 5}}, "VASP's_error_in_b_in_HSE06_percent": -2}}, "¹⁷O": {"I": "5/2", "γ/2π_MHz/T": -5.774, "Q_barn": -0.0256, "natural_abundance_percent": 0.038, "tests_on_radicals": {"with s-like spin": {"all_electron_a_in_HSE06_MHz": -275, "VASP's_error_percent": {"HSE06": 3, "r²SCAN": 15, "PBEsol": 6}}, "with pure p spin": {"all_electron_a_in_HSE06_MHz": -58.8, "VASP's_error_percent": {"HSE06": 5, "r²SCAN": 69, "PBEsol": 19}}, "VASP's_error_in_b_in_HSE06_percent": 2}}, "¹¹⁵In": {"I": "9/2", "γ/2π_MHz/T": 9.386, "Q_barn": 0.77, "natural_abundance_percent": 95.71, "tests_on_radicals": {"with s-like spin": {"all_electron_a_in_HSE06_MHz": 3007, "VASP's_error_percent": {"HSE06": -3, "r²SCAN": 0, "PBEsol": 1}}, "with pure p spin": {"all_electron_a_in_HSE06_MHz": -489, "VASP's_error_percent": {"HSE06": -3, "r²SCAN": 2, "PBEsol": -2}}, "VASP's_error_in_b_in_HSE06_percent": 0}}, "⁶⁷Zn": {"I": "5/2", "γ/2π_MHz/T": 2.669, "Q_barn": 0.122, "natural_abundance_percent": 4.1, "tests_on_radicals": {"with s-like spin": {"all_electron_a_in_HSE06_MHz": 577, "VASP's_error_percent": {"HSE06": -2, "r²SCAN": -1, "PBEsol": 0}}, "VASP's_error_in_b_in_HSE06_percent": 3}}}, "about_the_shells": "No symmetry was imposed on the runs. The approximate point group has those of the crystal's operations that keep the nearby atoms within 0.07 Å (0.2 Å in a flexible network, if its bonds match), and the main spins and their couplings within 15%, in HSE06 or on a mesh if one was run. Spins and tensors are averaged over it, since the supercell and its k-point often have less symmetry than the defect. Where they split like nuclei by more than that, the group found is too low. A shell is the nuclei of one element that lie about as far from the defect's middle and whose principal values match within about 5% of the largest, by symmetry or by chance. Its values are their mean, and its place, neighbours and axis are those of one of them. Only the defect's own atoms, those with the most spin and the most strongly coupled are given, and none that lies nearly as close to the defect's image in the next cell. The values are for one frozen structure, whose spin can be gathered on fewer atoms than ESR finds. A real centre that hops or tunnels between like distortions shows their average, and one on another of the host's sites may differ.", "approximate_point_group": "Cs", "shells": [{"nucleus": "⁶⁹Ga", "count": 1, "role": "the defect's own", "place_Å": "0.82 0.47 -1.24", "from_the_nearest_atom_with_the_most_spin_Å": 4.85, "neighbours": "5 O at 1.88 to 2.05 Å", "spin_on_each_atom": {"HSE06": 0.0, "DD-PBE0": 0.0, "r²SCAN": 0.0, "PBEsol": 0.0}, "isotropic_a_MHz": {"HSE06": -1.97, "DD-PBE0": -1.9, "r²SCAN": -4.06, "PBEsol": -5.16}, "axial_b_MHz": {"HSE06": 0.18, "DD-PBE0": 0.18, "r²SCAN": 0.2, "PBEsol": 0.24}, "principal_values_in_HSE06_MHz": [-2.16, -2.13, -1.62], "axis_of_b_in_HSE06": "-0.34 -0.19 0.92", "quadrupole_coupling_eQVzz/h_MHz": {"HSE06": -9.79, "DD-PBE0": -9.8, "r²SCAN": -9.27, "PBEsol": -8.8}, "η_in_HSE06": 0.56}, {"nucleus": "¹⁷O", "count": 1, "role": "the one with the most spin in HSE06", "place_Å": "-0.78 -0.45 3.25", "neighbours": "3 In at 2.22 Å", "spin_on_each_atom": {"HSE06": 0.851, "DD-PBE0": 0.853, "r²SCAN": 0.696, "PBEsol": 0.515}, "spin_in_its_sphere_in_HSE06": {"s": 0.013, "p": 0.683}, "isotropic_a_MHz": {"HSE06": -48.8, "DD-PBE0": -48.4, "r²SCAN": -84.4, "PBEsol": -19.9}, "core's_part_of_a_in_HSE06_MHz": 108, "axial_b_MHz": {"HSE06": -125, "DD-PBE0": -125, "r²SCAN": -104, "PBEsol": -74.3}, "principal_values_in_HSE06_MHz": [-298, 76.1, 75.8], "axis_of_b_in_HSE06": "-0.08 -0.05 1.00", "quadrupole_coupling_eQVzz/h_MHz": {"HSE06": -14.0, "DD-PBE0": -14.0, "r²SCAN": -10.6, "PBEsol": -6.38}, "η_in_HSE06": 0.02}, {"nucleus": "¹¹⁵In", "count": 2, "place_Å": "-0.82 -2.45 4.20", "from_the_nearest_atom_with_the_most_spin_Å": 2.22, "neighbours": "6 O at 2.13 to 2.24 Å", "spin_on_each_atom": {"HSE06": -0.006, "DD-PBE0": -0.006, "r²SCAN": -0.006, "PBEsol": -0.004}, "spin_in_its_sphere_in_HSE06": {"s": -0.007, "p": -0.006, "d": 0.003}, "isotropic_a_MHz": {"HSE06": -168, "DD-PBE0": -165, "r²SCAN": -174, "PBEsol": -134}, "axial_b_MHz": {"HSE06": 1.18, "DD-PBE0": 1.19, "r²SCAN": 1.22, "PBEsol": 0.95}, "principal_values_in_HSE06_MHz": [-170, -169, -166], "axis_of_b_in_HSE06": "0.70 0.60 -0.39", "quadrupole_coupling_eQVzz/h_MHz": {"HSE06": 188, "DD-PBE0": 188, "r²SCAN": 180, "PBEsol": 187}, "η_in_HSE06": 0.62}, {"nucleus": "¹¹⁵In", "count": 1, "place_Å": "0.89 0.52 4.34", "from_the_nearest_atom_with_the_most_spin_Å": 2.22, "neighbours": "6 O at 2.12 to 2.22 Å", "spin_on_each_atom": {"HSE06": -0.005, "DD-PBE0": -0.005, "r²SCAN": -0.005, "PBEsol": -0.003}, "spin_in_its_sphere_in_HSE06": {"s": -0.006, "p": -0.006, "d": 0.003}, "isotropic_a_MHz": {"HSE06": -144, "DD-PBE0": -142, "r²SCAN": -151, "PBEsol": -121}, "axial_b_MHz": {"HSE06": 0.26, "DD-PBE0": 0.24, "r²SCAN": 0.51, "PBEsol": 0.06}, "principal_values_in_HSE06_MHz": [-145, -144, -144], "quadrupole_coupling_eQVzz/h_MHz": {"HSE06": 150, "DD-PBE0": 150, "r²SCAN": 142, "PBEsol": 146}, "η_in_HSE06": 0.37}, {"nucleus": "¹⁷O", "count": 1, "place_Å": "-2.44 -1.41 5.16", "from_the_nearest_atom_with_the_most_spin_Å": 2.71, "neighbours": "1 Zn at 2.02 Å and 3 In at 2.15 to 2.19 Å", "spin_on_each_atom": {"HSE06": 0.057, "DD-PBE0": 0.057, "r²SCAN": 0.065, "PBEsol": 0.063}, "spin_in_its_sphere_in_HSE06": {"s": 0.001, "p": 0.054}, "isotropic_a_MHz": {"HSE06": -3.84, "DD-PBE0": -3.8, "r²SCAN": -3.29, "PBEsol": 1.83}, "core's_part_of_a_in_HSE06_MHz": 8.94, "axial_b_MHz": {"HSE06": -10.7, "DD-PBE0": -10.6, "r²SCAN": -11.5, "PBEsol": -10.6}, "principal_values_in_HSE06_MHz": [-25.2, 6.92, 6.72], "axis_of_b_in_HSE06": "0.69 0.40 -0.61", "quadrupole_coupling_eQVzz/h_MHz": {"HSE06": 1.01, "DD-PBE0": 1.01, "r²SCAN": 0.87, "PBEsol": 0.61}, "η_in_HSE06": 0.92}, {"nucleus": "¹¹⁵In", "count": 1, "place_Å": "-4.13 -2.38 4.18", "from_the_nearest_atom_with_the_most_spin_Å": 3.98, "neighbours": "6 O at 2.14 to 2.22 Å", "spin_on_each_atom": {"HSE06": 0.0, "DD-PBE0": 0.0, "r²SCAN": 0.0, "PBEsol": 0.0}, "isotropic_a_MHz": {"HSE06": -13.6, "DD-PBE0": -13.1, "r²SCAN": -16.4, "PBEsol": -13.9}, "axial_b_MHz": {"HSE06": -0.24, "DD-PBE0": -0.25, "r²SCAN": -0.18, "PBEsol": -0.16}, "principal_values_in_HSE06_MHz": [-14.1, -13.6, -13.1], "quadrupole_coupling_eQVzz/h_MHz": {"HSE06": 155, "DD-PBE0": 155, "r²SCAN": 147, "PBEsol": 150}, "η_in_HSE06": 0.6}, {"nucleus": "⁶⁹Ga", "count": 2, "place_Å": "-0.83 1.42 7.31", "from_the_nearest_atom_with_the_most_spin_Å": 4.47, "neighbours": "5 O at 1.86 to 2.15 Å", "spin_on_each_atom": {"HSE06": 0.0, "DD-PBE0": 0.0, "r²SCAN": 0.0, "PBEsol": 0.0}, "isotropic_a_MHz": {"HSE06": -6.79, "DD-PBE0": -6.6, "r²SCAN": -10.4, "PBEsol": -8.76}, "axial_b_MHz": {"HSE06": 0.42, "DD-PBE0": 0.42, "r²SCAN": 0.4, "PBEsol": 0.35}, "principal_values_in_HSE06_MHz": [-7.3, -7.11, -5.96], "axis_of_b_in_HSE06": "-0.02 0.30 0.95", "quadrupole_coupling_eQVzz/h_MHz": {"HSE06": 14.2, "DD-PBE0": 14.2, "r²SCAN": 12.8, "PBEsol": 11.1}, "η_in_HSE06": 0.24}, {"nucleus": "⁶⁷Zn", "count": 1, "place_Å": "-2.47 -1.41 7.18", "from_the_nearest_atom_with_the_most_spin_Å": 4.38, "neighbours": "4 O at 1.96 to 2.02 Å", "spin_on_each_atom": {"HSE06": 0.002, "DD-PBE0": 0.002, "r²SCAN": 0.005, "PBEsol": 0.008}, "spin_in_its_sphere_in_HSE06": {"d": 0.002}, "isotropic_a_MHz": {"HSE06": -2.1, "DD-PBE0": -2.02, "r²SCAN": -4.03, "PBEsol": -3.92}, "axial_b_MHz": {"HSE06": 0.32, "DD-PBE0": 0.31, "r²SCAN": 0.72, "PBEsol": 1.02}, "principal_values_in_HSE06_MHz": [-2.69, -2.15, -1.47], "quadrupole_coupling_eQVzz/h_MHz": {"HSE06": 5.05, "DD-PBE0": 5.04, "r²SCAN": 5.03, "PBEsol": 4.97}, "η_in_HSE06": 0.11}], "agreement_between_methods": {"about": "Each is against HSE06. The overlap is 1 − Σ|s − s′|/Σ(|s| + |s′|) over all atoms, and is 1 where their spins are the same. The counts and the mean are over the shells above that have a principal value of 5 MHz or more in HSE06, and the mean is of the changes' sizes, in the principal value whose axis lies nearest to that of HSE06's largest. DD-PBE0 has nearly HSE06's share of exact exchange in this host, so their agreement is little test.", "DD-PBE0": {"overlap_of_the_atoms'_spins": 1.0, "shells_with_the_same_sign_of_a": "6 of 6", "same_strongest_shell": true, "mean_change_in_the_largest_principal_value_percent": 2}, "r²SCAN": {"overlap_of_the_atoms'_spins": 0.85, "shells_with_the_same_sign_of_a": "6 of 6", "same_strongest_shell": true, "mean_change_in_the_largest_principal_value_percent": 14}, "PBEsol": {"overlap_of_the_atoms'_spins": 0.67, "shells_with_the_same_sign_of_a": "5 of 6", "same_strongest_shell": true, "mean_change_in_the_largest_principal_value_percent": 22}}, "host_crystal": {"space_group": "P2/m", "primitive_cell_Å": ["6.6346 0.0248 0.0275", "-1.6479 2.8543 0.0000", "1.6985 0.9806 8.6074"], "supercell_matrix": [[-2, -3, 1], [0, 3, -1], [-1, -3, -1]], "nearest_image_Å": 13.2}, "run_times": ["a rough start in PBEsol or PBEsol+U, an HSE06 relaxation, and the couplings in HSE06 and then in the three other methods, in VASP (167 atoms): 9,838 s on 32 vCPUs (AMD EPYC)."]}